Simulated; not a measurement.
{"formula": "Cs3AcNb2O8", "space_group": "P-3m1", "property": "relaxed structure and formation energy", "method": {"name": "r²SCAN", "program": "dft", "known_error": "On oxides and halides in our tests, it missed measured formation enthalpies by 0.07 eV per atom and volumes by 1% on average."}, "notes": ["A learned potential took the relaxation's first steps, and DFT finished it. No distortion of lower symmetry was looked for, except any that an order of spins or orbitals brings, so the crystal may be unstable against one.", "The values with spin–orbit coupling rest on a further run, with no atom moved. All the others leave it out.", "The hull is built from a list of measured and predicted phases of these elements, in the same method. Most of those were relaxed by a learned potential and then loosely by DFT, which in a few left the potential's cell as it was.", "In our tests the cohesive energies of 22 transition metals missed by 0.4 eV per atom on average, and a compound carries its elements' errors in proportion.", "A label such as Cs1 counts that element's sites, in the structure's order.", "The formation energy is relative to bcc Cs, fcc Ac, bcc Nb and O₂ molecules.", "Our list of phases has no other structure of this formula, so none was compared.", "Actinium has no stable isotope, so this crystal is radioactive.", "In a wide-gap oxide of Ti, V, Nb, Ta, Mo or W, the gap in r²SCAN is typically 0 to 15% below the measured edge of absorption, by our tests."], "structure": {"cell": {"a": 6.539, "c": 8.428}, "sites": [["Cs", "1a", 0, 0, 0], ["Cs", "2d", "1/3", "2/3", 0.2991], ["Ac", "1b", 0, 0, 0.5], ["Nb", "2d", "1/3", "2/3", 0.7524], ["O", "2d", "1/3", "2/3", 0.9651], ["O", "6i", 0.1776, 0.8224, 0.6767]], "relaxed_in": "r²SCAN", "before_relaxation": {"source": "a calculated one from the Alexandria database", "space_group": "P-3m1", "cell": {"a": 6.615, "c": 8.59}, "sites": [["Cs", "1a", 0, 0, 0], ["Cs", "2d", "1/3", "2/3", 0.2897], ["Ac", "1b", 0, 0, 0.5], ["Nb", "2d", "1/3", "2/3", 0.7465], ["O", "2d", "1/3", "2/3", 0.9589], ["O", "6i", 0.1765, 0.8235, 0.6732]]}}, "values": {"formation_energy_eV_per_atom": -2.815, "energy_above_hull_meV_per_atom": 10, "cohesive_energy_eV_per_atom": 5.75, "band_gap_eV": 5.05, "gap_is_direct": false, "least_direct_gap_eV": 5.11, "density_g_per_cm3": 5.0, "volume_Å3_per_atom": 22.29, "magnetic_order": "none", "formation_energy_with_spin_orbit_eV_per_atom": -2.814, "band_gap_with_spin_orbit_eV": 5.01, "least_direct_gap_with_spin_orbit_eV": 5.03, "dimensions_of_bonding": 3, "is_polar": false, "nearest_neighbours_Å": {"Nb–O": 1.79, "Ac–O": 2.5, "Cs–O": 2.82}, "neighbours": {"Cs1": "12 O (6 at 3.39 and 6 at 3.79 Å)", "Cs2": "10 O (1 at 2.82, 6 at 3.28 and 3 at 3.64 Å)", "Ac": "6 O at 2.50 Å [AcO₆ octahedron]", "Nb": "4 O (1 at 1.79 and 3 at 1.88 Å) [NbO₄ tetrahedron]", "O1": "1 Nb at 1.79 Å and 4 Cs (1 at 2.82 and 3 at 3.79 Å)", "O2": "1 Nb at 1.88 Å, 1 Ac at 2.50 Å and 4 Cs (2 at 3.28, 1 at 3.39 and 1 at 3.64 Å)"}, "shortest_distances_of_other_pairs_Å": {"Cs–Nb": 3.8}, "lowest_mixture_of_other_formulas": [{"formula": "Cs3NbO4", "space_group": "Pnma", "share_of_atoms": 0.571, "formation_energy_eV_per_atom": -2.375, "structure_is_from": "Alexandria"}, {"formula": "AcNbO4", "space_group": "I4_1/a", "share_of_atoms": 0.429, "formation_energy_eV_per_atom": -3.424, "structure_is_by_analogy": true}], "energy_above_that_mixture_meV_per_atom": 10}, "notes_on_the_results": {"notes": ["Through its 6 O, Ac shares corners with 6 Nb. Through its 4 O, Nb shares corners with 3 Ac. That count leaves out Cs.", "No moments survive from a start with parallel spins.", "The band gap is indirect, from M to Γ. The least direct gap lies at Γ."]}, "run_times": {"relaxation_and_ground_state": ["The learned potential PET-MAD, first guess at the structure, which DFT may not use (14 atoms): 16 s on 4 vCPUs (AMD EPYC).", "r²SCAN single point, 3 runs (14 atoms): from 5 s (18 k-points) to 21 s (36 k-points, spin-polarised) on 4 vCPUs (AMD EPYC), summing to 40 s.", "r²SCAN relaxation (14 atoms, 36 k-points, 6 steps): 36 s on 4 vCPUs (AMD EPYC).", "r²SCAN single point with band energies, 2 runs (14 atoms, 36 k-points): 9 s (bands at 9 k-points) and 17 s (bands at 46 k-points) on 4 vCPUs (AMD EPYC).", "r²SCAN+SOC single point with band energies (14 atoms, 18 k-points, bands at 10 k-points): 48 s on 16 vCPUs (Intel Xeon).", "Together these used 21 vCPU-minutes."]}}